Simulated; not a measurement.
{"material": "amorphous Al₇₉Ba₂₁ oxide", "nominal_atomic_percent": {"Al": 32.99, "Ba": 8.77, "O": 58.25}, "how_its_cells_were_made": "The learned potential PET-MAD-S 1.6 cooled 6 melts of about 102 atoms (starting temperature 3500 to 3900 K) at 76 to 86 K/ps, with its pressure corrected to DFT's, to 45% of their starting temperature, and then to 300 K in a few ps. VASP, in r²SCAN+rVV10 without spin, then relaxed each glass's atoms and volume at 0 K. Springs kept the hot anions from pairing. So fast a quench leaves more disorder than a real glass has, and the composition may really crystallise or unmix.", "cell": "Number 6 of 6. One cell's values scatter about the glass's.", "atoms_in_the_cell": {"Al": 34, "Ba": 9, "O": 60}, "structure": {"method": "A learned potential's quench, last relaxed in r²SCAN+rVV10 by our DFT code.", "cubic_cell_side_angstrom": 11.238, "positions_angstrom": {"Al": [[1.69, 2.51, 6.77], [10.51, 0.41, 0.29], [3.39, 8.57, 1.21], [9.61, 1.76, 7.85], [1.11, 1.02, 9.2], [6.57, 10.65, 4.21], [3.85, 10.68, 3.63], [2.21, 4.77, 8.99], [6.15, 7.87, 11.02], [4.48, 10.15, 6.29], [11.09, 4.88, 7.35], [3.32, 5.46, 1.7], [0.24, 8.24, 7.27], [10.39, 2.8, 2.13], [6.67, 5.14, 6.22], [6.08, 9.82, 1.4], [5.75, 6.85, 2.59], [7.8, 1.2, 1.84], [4.79, 3.71, 7.5], [1.57, 3.98, 3.65], [1.48, 10.06, 5.77], [0.58, 6.57, 2.64], [6.47, 8.0, 5.59], [10.38, 10.2, 8.96], [4.86, 5.03, 10.26], [6.96, 3.16, 9.05], [9.03, 3.42, 5.17], [4.03, 1.27, 8.27], [1.83, 1.19, 4.41], [9.83, 5.52, 0.8], [11.05, 3.46, 10.25], [1.23, 6.79, 10.97], [1.09, 9.89, 2.55], [6.99, 4.36, 0.89]], "Ba": [[3.2, 8.87, 9.15], [9.64, 11.2, 5.05], [7.21, 10.96, 9.3], [2.75, 2.26, 0.74], [9.41, 8.66, 0.92], [8.65, 6.55, 8.93], [3.18, 6.73, 5.49], [5.47, 3.07, 3.82], [9.66, 6.79, 4.9]], "O": [[1.62, 5.96, 1.32], [3.49, 2.47, 7.09], [9.48, 11.23, 7.86], [3.84, 4.57, 0.33], [8.17, 5.56, 0.36], [0.93, 10.94, 3.98], [0.87, 2.81, 2.49], [10.37, 4.39, 8.91], [1.54, 2.85, 5.01], [3.97, 4.6, 8.8], [5.26, 0.02, 5.17], [6.65, 4.36, 7.82], [0.83, 10.58, 9.08], [3.17, 9.81, 5.05], [4.93, 4.71, 6.03], [9.57, 2.98, 3.6], [1.94, 6.43, 9.42], [4.84, 9.21, 0.27], [0.52, 8.28, 2.89], [5.53, 2.2, 8.54], [5.4, 10.13, 2.94], [7.5, 4.25, 5.0], [4.44, 10.88, 7.86], [3.29, 1.1, 3.45], [0.28, 1.98, 7.91], [1.54, 4.28, 7.39], [2.08, 8.29, 0.15], [1.74, 0.62, 6.15], [10.08, 4.51, 6.01], [0.21, 10.6, 1.27], [1.07, 5.63, 4.03], [10.12, 6.17, 2.38], [7.12, 11.08, 0.87], [10.71, 6.67, 11.02], [2.87, 9.83, 2.32], [3.2, 4.32, 3.04], [7.46, 8.56, 10.2], [6.31, 4.02, 10.48], [6.66, 8.07, 1.56], [9.59, 10.61, 10.49], [7.46, 9.34, 4.94], [0.1, 1.65, 10.56], [5.73, 7.12, 4.27], [7.38, 6.75, 6.43], [1.94, 8.74, 7.02], [11.2, 6.58, 7.0], [1.51, 3.79, 10.23], [10.34, 3.84, 0.63], [8.42, 2.24, 9.1], [5.99, 5.23, 2.05], [9.0, 2.06, 6.26], [9.55, 1.33, 1.45], [4.02, 7.1, 2.04], [7.55, 0.62, 3.48], [2.81, 1.25, 9.51], [5.22, 6.71, 10.24], [5.15, 8.57, 6.58], [11.09, 9.26, 5.84], [10.31, 8.54, 8.54], [7.08, 2.75, 1.59]]}}, "density": {"method": "The volume that VASP's r²SCAN+rVV10 gave after the learned potential's quench.", "known_error": "It was 4% from the measured density (root mean square) in 45 oxide glasses and dense films.", "g_per_cm3": 3.64}, "thermal_conductivity": {"method": "Calculated by the harmonic theory of Allen and Feldman, in r²SCAN+rVV10 without spin, by our plane-wave PAW DFT code. That relaxed the cell's atoms again at its volume, to 0.003 eV/Å, and found its force constants by perturbation theory, at 500 eV and Γ. They were interpolated to 4×4×4 wavevectors, with the long-ranged forces of the Born charges. A mode's diffusivity sums its couplings to the others by the heat flux, and we gave that sum's delta function a Gaussian's standard deviation of 1.3 meV, which is four spacings of the lower half of the modes. The modes have Bose–Einstein statistics, and the structure is frozen at every temperature. Anharmonicity, the long free paths of sound waves, any electrons' heat and a film's interfaces are left out.", "known_error": "It usually reads low, and it failed its check on films. For about 55 bulk oxide glasses at room temperature, it gave a median 0.8 of the measured value, and 0.65 to 1.1 for eight in ten. About a quarter of those were measured as diffusivities, which we multiplied by our own heat capacities. For 19 oxide and nitride films the median was 0.8 too, but that range was 0.5 to 1.6, and it predicted the changes between one laboratory's films no better than assuming none. In–Zn and In–Ga–Zn oxides read 0.45 to 0.75, and no oxide of Hf or Zr could be checked. Other temperatures are nearly unchecked, and the cold values can be much lower still, as Si₃N₄'s was at 100 K.", "at_300_k_w_per_m_k": 0.899, "along_x_y_and_z_at_300_k_w_per_m_k": [0.837, 1.02, 0.841], "by_temperature_w_per_m_k": {"100 K": 0.411, "150 K": 0.598, "200 K": 0.732, "250 K": 0.829, "300 K": 0.899, "400 K": 0.99, "500 K": 1.04, "600 K": 1.08}}, "dielectric_response": {"method": "Perturbation theory in r²SCAN+rVV10 by our DFT code, on a shifted 2×2×2 mesh, with the ions' part from the harmonic modes at Γ. One soft mode can dominate that part in a cell.", "known_error": "These weren't themselves checked against measurements. In 356 oxide cells both constants were a median 2% above those of a method in VASP, whose static constant erred by about 25% against measured oxides. That one was 1.6 to 1.8 times too high for five of nine films with much La or Zr, and only 0.4 to 0.6 of the four highest measured constants, those of Nb₂O₅, SrTa₂O₆, LaLuO₃ and a bismuth borate.", "electronic_dielectric_constant": 2.81, "static_dielectric_constant": 10.0, "mean_born_charges_e": {"Al": 2.58, "Ba": 2.63, "O": -1.85}}, "run_times": ["r²SCAN+rVV10 relaxation, perturbation theory with a field and Allen–Feldman sums in our DFT code (103 atoms): 458 s on 16 vCPUs (AMD EPYC)."]}